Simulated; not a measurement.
{"formula": "Cd2SnSiAs4", "space_group": "I-4", "property": "second-order optical susceptibility", "method": {"name": "r²SCAN perturbation theory to third order, for the electrons at low frequency with the ions held, on the structure from r²SCAN+rVV10", "program": "The DFT code, with our own scripts for the figures over directions", "known_error": "The error of these figures isn't known, since our tests against measurement counted no such run."}, "notes": ["The response has local fields but no excitons, and keeps r²SCAN's own gap, which is about 0.6 eV on its k-mesh, though a mesh can miss the band edges.", "The values leave out spin–orbit coupling."], "caution": "Some of these results are doubtful; see the notes after them.", "values": {"powder_d_pm_per_V": null, "largest_d_with_pump_and_harmonic_polarised_alike_pm_per_V": null}, "structure": {"cell": {"a": 5.999, "c": 11.454}, "sites": [["Cd", "2a", 0, 0, 0], ["Cd", "2c", 0, 0.5, 0.25], ["Sn", "2b", 0, 0, 0.5], ["Si", "2d", 0, 0.5, 0.75], ["As", "8g", 0.228, 0.2697, 0.6333]], "relaxed_in": "r²SCAN+rVV10", "starting_structure": "a calculated one, made by putting other elements into a structure from the Materials Project or the Crystallography Open Database and relaxing it with the learned potential PET-OMat"}, "ground_state": {"method": "r²SCAN+rVV10", "program": "dft", "energy_above_hull_meV_per_atom": 2, "magnetic_order": "none"}, "notes_on_the_results": {"notes": ["This run failed a check, so its figures are only in these notes, as calculated, and aren't given as values. In r²SCAN+rVV10 the least direct gap is only 0.58 eV, which is too small for us to rely on a response of third order.", "d = χ⁽²⁾/2 in pm/V, with x, y and z along a, b and c: d₁₄ = +197, d₃₁ = −35.5, and symmetry gives the rest.", "Kurtz and Perry's root mean square over orientations, as for a powder, is 169 pm/V. With the pump and its harmonic polarised alike, d reaches 231 pm/V, at θ = 55° from z and φ = −40° from x.", "The electrons' refractive index at low frequency is 3.540 for light polarised across c and 3.579 along it. Miller's ratio, the powder's d over the cube of the mean susceptibility of 11.6, is 0.108 pm/V.", "The k-points, the basis and the real-space grids leave an error of up to about 33% of the largest entry of χ⁽²⁾. That is the program's own bound, whose part from the k-points was 2 to 25 times the true error in our tests.", "The remaining notes are on the crystal's structure and ground state.", "At its size, the gap in r²SCAN+rVV10 is typically 20 to 40% too narrow, by our tests, and can be under half the real one."]}, "run_times": {"this_property": ["r²SCAN DFPT Raman tensors and χ⁽²⁾ with their ground state, 2 runs (8 atoms, 1,200-point non-uniform k-mesh for the field's response in a reduced basis): 1.7 h (5×5×5 k-mesh) and 2.2 h (4×4×4 k-mesh) on 32 vCPUs."]}}